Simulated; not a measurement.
{"formula": "Y4RhAu3", "space_group": "P4/mmm", "property": "orbital make-up of the electronic states", "method": {"name": "r²SCAN, with Löwdin's projections of the states", "program": "our DFT code", "known_error": "In our tests on 61 crystals, our DFT code and VASP agreed within 0.05 eV on a centre and 1 point on a share nine times in ten, but another choice of orbitals often changes a share by 10 to 60% of itself, and typically moves a centre by 0.1 eV, or by 0.3 for an early metal's d and 0.7 for a metal's p."}, "notes": ["Our DFT code projects the states on free atoms' orbitals, made orthogonal by Löwdin's method, and our own script averages over energy, so counts and shares are approximate.", "A shell's centre is the mean energy of the middle 80% of its filled states, over all its element's atoms, and its marks are the means around their 10% and 90% points. Its count includes its share of the bonds, so a formally empty shell has one too.", "Energies are from the Fermi level, and states are counted down to −12 eV, or −17 for Y 4d. A shell may have gaps between its marks, so its centre is a mean and needn't be a level. Weight in a distant band can pull a mark far out, and the centre too.", "Densities of states are of both spins, and are converged to about 5%, except beside narrow peaks and in dips. Those at the Fermi level are averaged over about 0.1 eV, so beside a steep edge they take in its tail.", "The rest of the states lies in shells that aren't named, such as most elements' outer s, or in no orbital, as between the atoms. Most metals' empty p shells aren't projected on, so their neighbours' counts and shares take in part of that weight.", "The d shell of Y is wide enough to take in part of the neighbours' states, so its weight in the filled states and at the Fermi level can be too high.", "These states are calculated without spin–orbit coupling, which would split Au 5d."], "structure": {"cell": {"a": 3.538, "c": 14.227}, "sites": [["Y", "2g", 0, 0, 0.1166], ["Y", "2g", 0, 0, 0.3724], ["Rh", "1c", 0.5, 0.5, 0], ["Au", "1d", 0.5, 0.5, 0.5], ["Au", "2h", 0.5, 0.5, 0.2448]], "relaxed_in": "r²SCAN", "starting_structure": "a calculated one from the Alexandria database"}, "values": {"filled_shells": {"Y 4d": {"electrons_per_atom": 2.1, "centre_eV": -2.57, "lower_mark_eV": -5.6, "upper_mark_eV": -0.3}, "Rh 4d": {"electrons_per_atom": 8.4, "centre_eV": -2.32, "lower_mark_eV": -3.2, "upper_mark_eV": -1.4}, "Au 5d": {"electrons_per_atom": 9.6, "centre_eV": -5.11, "lower_mark_eV": -5.7, "upper_mark_eV": -4.2}}, "states_at_the_fermi_level_per_eV_per_atom": 0.56, "mean_states_per_eV_per_atom_in_ranges_from_the_fermi_level": {"−1.5 to 0 eV": 0.5, "−0.3 to 0 eV": 0.61, "0 to 0.3 eV": 0.6, "0 to 1.5 eV": 0.8}, "shares_at_the_fermi_level_percent": {"Y 4d": 56, "Rh 4d": 10, "Au 5d": 6, "the rest": 29}, "states_at_the_fermi_level_per_eV_per_atom_of_its_element": {"Y 4d": 0.62, "Rh 4d": 0.43, "Au 5d": 0.087}}, "ground_state": {"method": "r²SCAN", "program": "our DFT code", "energy_above_hull_meV_per_atom": 39, "magnetic_order": "none"}, "notes_on_the_results": {"notes": ["Within 1.5 eV of the Fermi level the density of states, per eV and atom and averaged over about 0.1 eV, is highest (1.11) at +0.95 eV. Within 1.5 eV of the Fermi level it is lowest (0.32) at the lower end of that range."]}, "run_times": {"this_property": ["Our DFT code, r²SCAN single point with density of states (8 atoms, 300 k-points, 1,805-point k-mesh for the density of states): 13 s on 16 vCPUs (AMD EPYC)."]}}